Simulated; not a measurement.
{"formula": "AgNO3", "space_group": "Pbca", "property": "effective masses", "method": {"name": "r²SCAN without spin–orbit coupling or phonons, as the bare bands' conductivity masses, averaged over each edge's carriers at 300 K", "program": "The DFT code and BoltzTraP2 26.3.1", "known_error": "In our tests against HSE06 with spin–orbit coupling, r²SCAN's mean masses were 8% off for the electrons of 12 semiconductors and 13% off for the holes of nine, which were mostly too light."}, "notes": ["A carrier's mass is the harmonic mean over directions.", "The distance to the next band is the least at one k-point, among the states within 0.1 eV of the edge.", "The remaining notes are on the crystal's structure and ground state.", "r²SCAN puts Cu's and Ag's filled d levels too high, so such a compound's gap is typically 0.8 to 1.5 eV too narrow, and can close."], "values": {"electron_mass_mₑ": 1.6, "electron_masses_by_direction_mₑ": {"along c": 1.0, "along b": 2.0, "along a": 2.4}, "electron_density_of_states_mass_mₑ": 1.5, "effective_density_of_conduction_states_at_300_K_per_cm3": 4.7e+19, "conduction_bottom_at": "Γ", "distance_to_the_next_conduction_band_eV": 0.1, "hole_mass_mₑ": 2.8, "hole_masses_by_direction_mₑ": {"along c": 2.1, "along b": 3.3, "along a": 3.7}, "hole_density_of_states_mass_mₑ": 2.6, "effective_density_of_valence_states_at_300_K_per_cm3": 1.1e+20, "valence_top_at": "Γ", "distance_to_the_next_valence_band_eV": 0.1}, "structure": {"cell": {"a": 6.945, "b": 7.258, "c": 10.09}, "sites": [["Ag", "8c", 0.1113, 0.0253, 0.1199], ["N", "8c", 0.1251, 0.133, 0.4033], ["O", "8c", 0.0055, 0.2101, 0.3292], ["O", "8c", 0.1324, 0.1702, 0.5252], ["O", "8c", 0.2379, 0.0153, 0.356]], "relaxed_in": "r²SCAN", "starting_structure": "a measured one from the Crystallography Open Database"}, "ground_state": {"method": "r²SCAN", "program": "dft", "energy_above_hull_meV_per_atom": 0, "magnetic_order": "none"}, "run_times": {"this_property": ["r²SCAN single point with band energies, 5 runs (40 atoms, 24 k-points): from 14 s (bands at 26 k-points) to 64 s (bands at 320 k-points) on 16 vCPUs (AMD EPYC), summing to 3.6 min.", "BoltzTraP2, band interpolation and Boltzmann transport (40 atoms, 14 bands, 323 irreducible k-points): 4 s on 4 vCPUs (AMD EPYC).", "Together these used 57 vCPU-minutes."]}}